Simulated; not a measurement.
{"material": "amorphous Si₂Sm₂O₇ on GaN", "family": "amorphous insulators on GaN and silicon carbide", "design": {"channel": "GaN", "host": "Si", "guest": "Sm", "share": 0.5, "nitrogen": 0}, "what": "one periodic stack of amorphous Si₂Sm₂O₇ and GaN(0001), with two interfaces", "formula": "Ga120Sm20H18N120O79Si20", "method": "Quenched from the melt with the learned potential PET-MAD, and partly relaxed in r²SCAN (our DFT code) with the channel's inner planes held. The barriers use this stack's line-up, HSE06 edges for the channel, and dielectric-dependent PBE0 edges for the vibrating glass. The channel is two mirrored halves, whose backs are capped with hydrogen and face each other across a gap.", "check_against_measurements": {"summary": "Barriers for holes were compared with 18 photoemission values from three groups, mostly of simple oxides on GaN. A change of insulator within one group's values was 0.63 eV off, against 1.03 eV for predicting no change, but among the metal oxides alone it was hardly better than predicting no change. Barriers for electrons failed the same check (1.6 eV off, no better than no change), and oxynitrides, the interface's own dipole and the other properties are unchecked.", "properties": {"barrier for holes": {"bar": "missed, with an error in a change of 0.63 eV, where 0.5 was allowed and predicting no change gives 1.03", "least_change_taken_as_resolved": "0.65 eV"}}, "failed": {"barrier for electrons": "an error in a change of 1.63 eV, against a bar of 0.50 and 1.60 for predicting no change"}}, "known_limit": "Against 12 measured cases on GaN and SiC, ten of this method's conduction edges were within about 0.8 eV, as often high as low. MgO's was about 3 eV too low, and that of an oxide of Al and Ti 1.5 eV too high. So a change in the barrier for electrons between insulators was no better than predicting none. Where our DFT code holds a lanthanide's 4f shell in the core, it uses pslibrary's PAW files with an added f projector. That projector was set by agreement with VASP, so a repeat in VASP isn't wholly independent.", "caveats": ["The learned potential treated Sm as Y. DFT has Sm with its 4f shell in the core, so the edges leave out any 4f levels.", "By our own rule, a cell is partly crystallised if its cations' strongest Bragg peak is over half a perfect crystal's. Glassy ones have 0.15 to 0.4 of it, and some lie between.", "The hybrid's gaps of these glasses can miss those of real films by about 2 eV either way. Silica's is 9.9 eV against a measured 8.9 (Afanas'ev and Stesmans, 2000), and MgO's barriers on GaN are 2.3 eV for holes and 0.1 for electrons, against a measured 1.2 and 2.8 (Supardan and colleagues, 2019)."], "against_photoemission": "This very pair wasn't compared. In the check's SiO₂ on GaN, the barrier for holes is within 0.1 eV of the median of 2 series of measurements (whose values span 1.2 eV). This design may miss by another amount.", "quench_ps": 13.8, "partly_crystallised": false, "strongest_bragg_peak_of_the_cations": 0.162, "barriers_ev": {"electrons": 2.78, "holes": 1.087}, "r2scan_gap_at_one_k_point_ev": 1.888, "largest_force_left_ev_angstrom": 0.095, "structure_from_learned_potential": {"lattice_angstrom": [[9.567, 5.524, 0.0], [-9.567, 5.524, 0.0], [0.0, 0.0, 46.774]], "sites_fractional": [["Ga", 0.0038, 0.513, 0.6016], ["Ga", 0.1683, 0.8486, 0.5981], ["Ga", 0.0014, 0.0097, 0.5999], ["Ga", 0.1737, 0.3425, 0.6], ["Ga", 0.3369, 0.6724, 0.5976], ["Ga", 0.3385, 0.1762, 0.5993], ["Ga", 0.5033, 0.5058, 0.5962], ["Ga", 0.6686, 0.8377, 0.6021], ["Ga", 0.4945, 0.9977, 0.6019], ["Ga", 0.6668, 0.3357, 0.5976], ["Ga", 0.8356, 0.67, 0.6005], ["Ga", 0.8325, 0.1713, 0.6009], ["N", 0.1702, 0.6784, 0.5867], ["N", 0.3376, 0.0087, 0.5855], ["N", 0.1689, 0.175, 0.5858], ["N", 0.334, 0.5049, 0.5843], ["N", 0.5041, 0.8373, 0.5861], ["N", 0.5012, 0.3386, 0.5847], ["N", 0.6729, 0.6741, 0.5863], ["N", 0.8339, 0.0047, 0.5868], ["N", 0.6636, 0.1647, 0.5867], ["N", 0.8366, 0.505, 0.5861], ["N", 0.9979, 0.8397, 0.5863], ["N", 0.0035, 0.3428, 0.5886], ["Ga", 0.1668, 0.6679, 0.5444], ["Ga", 0.335, 0.0014, 0.5442], ["Ga", 0.167, 0.1678, 0.5443], ["Ga", 0.3327, 0.5, 0.5433], ["Ga", 0.5015, 0.8346, 0.5446], ["Ga", 0.4997, 0.3332, 0.5435], ["Ga", 0.6685, 0.6689, 0.5444], ["Ga", 0.8332, 0.0002, 0.5449], ["Ga", 0.6659, 0.1652, 0.5448], ["Ga", 0.8342, 0.501, 0.5444], ["Ga", 0.9992, 0.8341, 0.5443], ["Ga", 0.0004, 0.3346, 0.5453], ["N", 0.0, 0.5, 0.5306], ["N", 0.1667, 0.8333, 0.5306], ["N", 0.0, 0.0, 0.5306], ["N", 0.1667, 0.3333, 0.5306], ["N", 0.3333, 0.6667, 0.5306], ["N", 0.3333, 0.1667, 0.5306], ["N", 0.5, 0.5, 0.5306], ["N", 0.6667, 0.8333, 0.5306], ["N", 0.5, 0.0, 0.5306], ["N", 0.6667, 0.3333, 0.5306], ["N", 0.8333, 0.6667, 0.5306], ["N", 0.8333, 0.1667, 0.5306], ["Ga", 0.0, 0.5, 0.4888], ["Ga", 0.1667, 0.8333, 0.4888], ["Ga", 0.0, 0.0, 0.4888], ["Ga", 0.1667, 0.3333, 0.4888], ["Ga", 0.3333, 0.6667, 0.4888], ["Ga", 0.3333, 0.1667, 0.4888], ["Ga", 0.5, 0.5, 0.4888], ["Ga", 0.6667, 0.8333, 0.4888], ["Ga", 0.5, 0.0, 0.4888], ["Ga", 0.6667, 0.3333, 0.4888], ["Ga", 0.8333, 0.6667, 0.4888], ["Ga", 0.8333, 0.1667, 0.4888], ["N", 0.1667, 0.6667, 0.4751], ["N", 0.3333, 1.0, 0.4751], ["N", 0.1667, 0.1667, 0.4751], ["N", 0.3333, 0.5, 0.4751], ["N", 0.5, 0.8333, 0.4751], ["N", 0.5, 0.3333, 0.4751], ["N", 0.6667, 0.6667, 0.4751], ["N", 0.8333, 1.0, 0.4751], ["N", 0.6667, 0.1667, 0.4751], ["N", 0.8333, 0.5, 0.4751], ["N", 0.0, 0.8333, 0.4751], ["N", 1.0, 0.3333, 0.4751], ["Ga", 0.1667, 0.6667, 0.4333], ["Ga", 0.3333, 1.0, 0.4333], ["Ga", 0.1667, 0.1667, 0.4333], ["Ga", 0.3333, 0.5, 0.4333], ["Ga", 0.5, 0.8333, 0.4333], ["Ga", 0.5, 0.3333, 0.4333], ["Ga", 0.6667, 0.6667, 0.4333], ["Ga", 0.8333, 1.0, 0.4333], ["Ga", 0.6667, 0.1667, 0.4333], ["Ga", 0.8333, 0.5, 0.4333], ["Ga", 0.0, 0.8333, 0.4333], ["Ga", 1.0, 0.3333, 0.4333], ["N", 0.0, 0.5, 0.4196], ["N", 0.1667, 0.8333, 0.4196], ["N", 0.0, 0.0, 0.4196], ["N", 0.1667, 0.3333, 0.4196], ["N", 0.3333, 0.6667, 0.4196], ["N", 0.3333, 0.1667, 0.4196], ["N", 0.5, 0.5, 0.4196], ["N", 0.6667, 0.8333, 0.4196], ["N", 0.5, 0.0, 0.4196], ["N", 0.6667, 0.3333, 0.4196], ["N", 0.8333, 0.6667, 0.4196], ["N", 0.8333, 0.1667, 0.4196], ["Ga", 0.0, 0.5, 0.3777], ["Ga", 0.1667, 0.8333, 0.3777], ["Ga", 0.0, 0.0, 0.3777], ["Ga", 0.1667, 0.3333, 0.3777], ["Ga", 0.3333, 0.6667, 0.3777], ["Ga", 0.3333, 0.1667, 0.3777], ["Ga", 0.5, 0.5, 0.3777], ["Ga", 0.6667, 0.8333, 0.3777], ["Ga", 0.5, 0.0, 0.3777], ["Ga", 0.6667, 0.3333, 0.3777], ["Ga", 0.8333, 0.6667, 0.3777], ["Ga", 0.8333, 0.1667, 0.3777], ["N", 0.1667, 0.6667, 0.3641], ["N", 0.3333, 1.0, 0.3641], ["N", 0.1667, 0.1667, 0.3641], ["N", 0.3333, 0.5, 0.3641], ["N", 0.5, 0.8333, 0.3641], ["N", 0.5, 0.3333, 0.3641], ["N", 0.6667, 0.6667, 0.3641], ["N", 0.8333, 1.0, 0.3641], ["N", 0.6667, 0.1667, 0.3641], ["N", 0.8333, 0.5, 0.3641], ["N", 0.0, 0.8333, 0.3641], ["N", 1.0, 0.3333, 0.3641], ["H", 0.3333, 1.0, 0.3423], ["H", 0.1667, 0.1667, 0.3423], ["H", 0.3333, 0.5, 0.3423], ["H", 0.5, 0.8333, 0.3423], ["H", 0.6667, 0.6667, 0.3423], ["H", 0.6667, 0.1667, 0.3423], ["H", 0.8333, 0.5, 0.3423], ["H", 0.0, 0.8333, 0.3423], ["H", 1.0, 0.3333, 0.3423], ["Ga", 1.0, 0.5006, 0.0024], ["Ga", 0.169, 0.8332, 0.9971], ["Ga", 0.994, 0.9955, 0.9988], ["Ga", 0.1677, 0.3334, 0.0028], ["Ga", 0.3289, 0.6643, 0.0004], ["Ga", 0.3384, 0.1612, 0.9998], ["Ga", 0.4952, 0.498, 0.9987], ["Ga", 0.6583, 0.8257, 0.0014], ["Ga", 0.5051, 0.9993, 0.0005], ["Ga", 0.6687, 0.3357, 0.9998], ["Ga", 0.8358, 0.6695, 0.9985], ["Ga", 0.8356, 0.1724, 0.0014], ["N", 0.1655, 0.6677, 0.0138], ["N", 0.3351, 0.9948, 0.0139], ["N", 0.1668, 0.1612, 0.0117], ["N", 0.3332, 0.4998, 0.0149], ["N", 0.4968, 0.8313, 0.0146], ["N", 0.4992, 0.3344, 0.0129], ["N", 0.666, 0.6628, 0.0129], ["N", 0.8279, 0.9985, 0.0127], ["N", 0.6691, 0.1697, 0.0146], ["N", 0.8327, 0.5027, 0.0132], ["N", 0.002, 0.8346, 0.0129], ["N", 0.0005, 0.3338, 0.0157], ["Ga", 0.1672, 0.6679, 0.0554], ["Ga", 0.3331, 0.9984, 0.0552], ["Ga", 0.1668, 0.165, 0.0549], ["Ga", 0.3342, 0.5007, 0.0559], ["Ga", 0.4994, 0.8334, 0.0559], ["Ga", 0.4998, 0.3338, 0.055], ["Ga", 0.6668, 0.6655, 0.0551], ["Ga", 0.8328, 0.9998, 0.0553], ["Ga", 0.6668, 0.1671, 0.0558], ["Ga", 0.8328, 0.5005, 0.0553], ["Ga", 0.0009, 0.8334, 0.0547], ["Ga", 0.9999, 0.3335, 0.0566], ["N", 0.0, 0.5, 0.0692], ["N", 0.1667, 0.8333, 0.0692], ["N", 0.0, 0.0, 0.0692], ["N", 0.1667, 0.3333, 0.0692], ["N", 0.3333, 0.6667, 0.0692], ["N", 0.3333, 0.1667, 0.0692], ["N", 0.5, 0.5, 0.0692], ["N", 0.6667, 0.8333, 0.0692], ["N", 0.5, 0.0, 0.0692], ["N", 0.6667, 0.3333, 0.0692], ["N", 0.8333, 0.6667, 0.0692], ["N", 0.8333, 0.1667, 0.0692], ["Ga", 0.0, 0.5, 0.1111], ["Ga", 0.1667, 0.8333, 0.1111], ["Ga", 0.0, 0.0, 0.1111], ["Ga", 0.1667, 0.3333, 0.1111], ["Ga", 0.3333, 0.6667, 0.1111], ["Ga", 0.3333, 0.1667, 0.1111], ["Ga", 0.5, 0.5, 0.1111], ["Ga", 0.6667, 0.8333, 0.1111], ["Ga", 0.5, 0.0, 0.1111], ["Ga", 0.6667, 0.3333, 0.1111], ["Ga", 0.8333, 0.6667, 0.1111], ["Ga", 0.8333, 0.1667, 0.1111], ["N", 0.1667, 0.6667, 0.1247], ["N", 0.3333, 1.0, 0.1247], ["N", 0.1667, 0.1667, 0.1247], ["N", 0.3333, 0.5, 0.1247], ["N", 0.5, 0.8333, 0.1247], ["N", 0.5, 0.3333, 0.1247], ["N", 0.6667, 0.6667, 0.1247], ["N", 0.8333, 1.0, 0.1247], ["N", 0.6667, 0.1667, 0.1247], ["N", 0.8333, 0.5, 0.1247], ["N", 0.0, 0.8333, 0.1247], ["N", 1.0, 0.3333, 0.1247], ["Ga", 0.1667, 0.6667, 0.1666], ["Ga", 0.3333, 1.0, 0.1666], ["Ga", 0.1667, 0.1667, 0.1666], ["Ga", 0.3333, 0.5, 0.1666], ["Ga", 0.5, 0.8333, 0.1666], ["Ga", 0.5, 0.3333, 0.1666], ["Ga", 0.6667, 0.6667, 0.1666], ["Ga", 0.8333, 1.0, 0.1666], ["Ga", 0.6667, 0.1667, 0.1666], ["Ga", 0.8333, 0.5, 0.1666], ["Ga", 0.0, 0.8333, 0.1666], ["Ga", 1.0, 0.3333, 0.1666], ["N", 0.0, 0.5, 0.1803], ["N", 0.1667, 0.8333, 0.1803], ["N", 0.0, 0.0, 0.1803], ["N", 0.1667, 0.3333, 0.1803], ["N", 0.3333, 0.6667, 0.1803], ["N", 0.3333, 0.1667, 0.1803], ["N", 0.5, 0.5, 0.1803], ["N", 0.6667, 0.8333, 0.1803], ["N", 0.5, 0.0, 0.1803], ["N", 0.6667, 0.3333, 0.1803], ["N", 0.8333, 0.6667, 0.1803], ["N", 0.8333, 0.1667, 0.1803], ["Ga", 0.0, 0.5, 0.2221], ["Ga", 0.1667, 0.8333, 0.2221], ["Ga", 0.0, 0.0, 0.2221], ["Ga", 0.1667, 0.3333, 0.2221], ["Ga", 0.3333, 0.6667, 0.2221], ["Ga", 0.3333, 0.1667, 0.2221], ["Ga", 0.5, 0.5, 0.2221], ["Ga", 0.6667, 0.8333, 0.2221], ["Ga", 0.5, 0.0, 0.2221], ["Ga", 0.6667, 0.3333, 0.2221], ["Ga", 0.8333, 0.6667, 0.2221], ["Ga", 0.8333, 0.1667, 0.2221], ["N", 0.1667, 0.6667, 0.2358], ["N", 0.3333, 1.0, 0.2358], ["N", 0.1667, 0.1667, 0.2358], ["N", 0.3333, 0.5, 0.2358], ["N", 0.5, 0.8333, 0.2358], ["N", 0.5, 0.3333, 0.2358], ["N", 0.6667, 0.6667, 0.2358], ["N", 0.8333, 1.0, 0.2358], ["N", 0.6667, 0.1667, 0.2358], ["N", 0.8333, 0.5, 0.2358], ["N", 0.0, 0.8333, 0.2358], ["N", 1.0, 0.3333, 0.2358], ["H", 0.3333, 1.0, 0.2576], ["H", 0.1667, 0.1667, 0.2576], ["H", 0.3333, 0.5, 0.2576], ["H", 0.5, 0.8333, 0.2576], ["H", 0.6667, 0.6667, 0.2576], ["H", 0.6667, 0.1667, 0.2576], ["H", 0.8333, 0.5, 0.2576], ["H", 0.0, 0.8333, 0.2576], ["H", 1.0, 0.3333, 0.2576], ["Si", 0.242, 0.7311, 0.7291], ["O", 0.7695, 0.8441, 0.808], ["Sm", 0.6793, 0.2239, 0.8059], ["Sm", 0.3559, 0.2621, 0.7095], ["O", 0.277, 0.0846, 0.7455], ["O", 0.9652, 0.3572, 0.6954], ["Si", 0.3559, 0.5232, 0.65], ["Si", 0.604, 0.4953, 0.834], ["Si", 0.3461, 0.3241, 0.8597], ["O", 0.1201, 0.9762, 0.8122], ["O", 0.4564, 0.3135, 0.8805], ["O", 0.6156, 0.7972, 0.9616], ["O", 0.6702, 0.8382, 0.6416], ["O", 0.5427, 0.385, 0.6824], ["O", 0.107, 0.7335, 0.7408], ["O", 0.7848, 0.8289, 0.9168], ["Sm", 0.6523, 0.3204, 0.8843], ["O", 0.7184, 0.0811, 0.8999], ["O", 0.4591, 0.9476, 0.6403], ["O", 0.5061, 0.1485, 0.9159], ["O", 0.3195, 0.168, 0.6383], ["O", 0.3338, 0.8447, 0.705], ["O", 0.4217, 0.5731, 0.6814], ["O", 0.8544, 0.6879, 0.9589], ["O", 0.2157, 0.1768, 0.8501], ["O", 0.167, 0.3172, 0.7072], ["Sm", 0.4528, 0.6442, 0.7279], ["O", 0.4327, 0.446, 0.7355], ["Si", 0.0133, 0.3491, 0.9502], ["O", 0.4445, 0.0156, 0.7785], ["O", 0.0396, 0.0441, 0.6395], ["Sm", 0.6635, 0.6746, 0.6684], ["O", 0.1664, 0.8282, 0.9583], ["Sm", 0.2647, 0.3689, 0.9215], ["O", 0.8044, 0.4917, 0.7515], ["Sm", 0.0354, 0.6412, 0.927], ["Si", 0.474, 0.6594, 0.948], ["O", 0.4916, 0.5289, 0.6347], ["Si", 0.6278, 0.7157, 0.795], ["O", 0.9446, 0.0221, 0.8436], ["Sm", 0.0655, 0.894, 0.7206], ["O", 0.3007, 0.4278, 0.8752], ["O", 0.2746, 0.9086, 0.8438], ["Si", 0.6516, 0.3441, 0.6688], ["O", 0.147, 0.3433, 0.9642], ["Si", 0.8108, 0.9163, 0.7115], ["O", 0.2074, 0.7865, 0.8965], ["O", 0.2979, 0.6936, 0.8488], ["O", 0.859, 0.8137, 0.6957], ["Si", 0.1784, 0.0377, 0.6507], ["O", 0.4681, 0.514, 0.9595], ["O", 0.3316, 0.7204, 0.7561], ["Si", 0.4289, 0.1384, 0.7618], ["Si", 0.5345, 0.164, 0.9496], ["Si", 0.7932, 0.9711, 0.829], ["O", 0.9003, 0.3667, 0.8006], ["Si", 0.0986, 0.4129, 0.7163], ["O", 0.6488, 0.2076, 0.6831], ["Sm", 0.748, 0.9962, 0.9373], ["O", 0.0591, 0.3843, 0.9177], ["O", 0.6769, 0.4032, 0.8384], ["O", 0.7411, 0.1817, 0.7587], ["O", 0.0898, 0.1953, 0.8015], ["O", 0.6146, 0.6925, 0.7612], ["Si", 0.3001, 0.8155, 0.8683], ["Sm", 0.6518, 0.0146, 0.666], ["Sm", 0.0114, 0.214, 0.6683], ["O", 0.8386, 0.537, 0.8991], ["O", 0.2005, 0.1614, 0.9198], ["Sm", 0.3642, 0.8141, 0.7999], ["O", 0.8324, 0.1626, 0.6399], ["Sm", 0.5993, 0.4596, 0.761], ["O", 0.3234, 0.6439, 0.6375], ["O", 0.6747, 0.917, 0.8549], ["O", 0.4602, 0.6459, 0.9137], ["Sm", 0.9329, 0.2014, 0.7755], ["O", 0.2098, 0.583, 0.7115], ["O", 0.6305, 0.1445, 0.8534], ["O", 0.9921, 0.7572, 0.8469], ["O", 0.9972, 0.4801, 0.9628], ["O", 0.84, 0.0543, 0.6929], ["O", 0.434, 0.416, 0.8317], ["O", 0.0423, 0.4042, 0.7489], ["O", 0.3819, 0.1364, 0.9624], ["Sm", 0.458, 0.6515, 0.8659], ["O", 0.65, 0.5791, 0.8033], ["Sm", 0.7654, 0.3087, 0.7243], ["O", 0.5581, 0.0347, 0.9615], ["Si", 0.1208, 0.843, 0.8262], ["O", 0.181, 0.0512, 0.6854], ["O", 0.7742, 0.0813, 0.8104], ["Sm", 0.2529, 0.7755, 0.6619], ["O", 0.5302, 0.2424, 0.7349], ["O", 0.0113, 0.8327, 0.9167], ["O", 0.8382, 0.6646, 0.6411], ["O", 0.17, 0.894, 0.6377], ["O", 0.4642, 0.8992, 0.8795], ["Si", 0.0961, 0.0992, 0.8258], ["Si", 0.9292, 0.6126, 0.6615], ["O", 0.9126, 0.9705, 0.7391], ["Sm", 0.991, 0.5494, 0.7758], ["O", 0.6432, 0.6163, 0.8583], ["Si", 0.8961, 0.8274, 0.9396], ["O", 0.6384, 0.8198, 0.7061], ["O", 0.9363, 0.9629, 0.9601], ["O", 0.0232, 0.5737, 0.6399], ["O", 0.2109, 0.3754, 0.6415], ["O", 0.6535, 0.3368, 0.6353], ["O", 0.5017, 0.2639, 0.7867], ["O", 0.4971, 0.7158, 0.8105], ["O", 0.1361, 0.7452, 0.8018], ["O", 0.0459, 0.7258, 0.6828], ["Si", 0.6251, 0.0187, 0.8719], ["O", 0.8052, 0.4822, 0.6795], ["Sm", 0.248, 0.004, 0.9234], ["Sm", 0.8501, 0.721, 0.8798], ["O", 0.6577, 0.3135, 0.9607], ["O", 0.8735, 0.2012, 0.9608], ["O", 0.3407, 0.6638, 0.9615]]}, "structure_after_r2scan": {"lattice_angstrom": [[9.567, 5.524, 0.0], [-9.567, 5.524, 0.0], [0.0, 0.0, 46.774]], "sites_fractional": [["Ga", 0.003, 0.5091, 0.6012], ["Ga", 0.168, 0.8438, 0.5978], ["Ga", 1.0, 0.0043, 0.5984], ["Ga", 0.1728, 0.339, 0.5993], ["Ga", 0.3366, 0.669, 0.5969], ["Ga", 0.337, 0.1726, 0.5994], ["Ga", 0.5028, 0.5024, 0.5958], ["Ga", 0.6676, 0.8337, 0.6021], ["Ga", 0.4927, 0.9942, 0.6015], ["Ga", 0.6664, 0.3331, 0.5972], ["Ga", 0.8356, 0.667, 0.6001], ["Ga", 0.83, 0.1662, 0.6009], ["N", 0.1697, 0.6747, 0.5863], ["N", 0.3362, 0.006, 0.5852], ["N", 0.1683, 0.1719, 0.5855], ["N", 0.3336, 0.5017, 0.5839], ["N", 0.5037, 0.8346, 0.5858], ["N", 0.5, 0.3348, 0.5846], ["N", 0.6724, 0.6708, 0.5861], ["N", 0.8327, 0.0011, 0.5864], ["N", 0.6625, 0.1621, 0.5866], ["N", 0.8364, 0.5021, 0.5857], ["N", 0.998, 0.8355, 0.5857], ["N", 0.0018, 0.3387, 0.5885], ["Ga", 0.1667, 0.6676, 0.5443], ["Ga", 0.3348, 0.0012, 0.5441], ["Ga", 0.1672, 0.1676, 0.5442], ["Ga", 0.3327, 0.4997, 0.5431], ["Ga", 0.5016, 0.8344, 0.5445], ["Ga", 0.4994, 0.3327, 0.5435], ["Ga", 0.6686, 0.6687, 0.5444], ["Ga", 0.8326, 0.9997, 0.5448], ["Ga", 0.6656, 0.1648, 0.5448], ["Ga", 0.8342, 0.5008, 0.5443], ["Ga", 0.9992, 0.8334, 0.5441], ["Ga", 0.0, 0.334, 0.5454], ["N", 0.0, 0.5, 0.5306], ["N", 0.1667, 0.8333, 0.5306], ["N", 0.0, 0.0, 0.5306], ["N", 0.1667, 0.3333, 0.5306], ["N", 0.3333, 0.6667, 0.5306], ["N", 0.3333, 0.1667, 0.5306], ["N", 0.5, 0.5, 0.5306], ["N", 0.6667, 0.8333, 0.5306], ["N", 0.5, 0.0, 0.5306], ["N", 0.6667, 0.3333, 0.5306], ["N", 0.8333, 0.6667, 0.5306], ["N", 0.8333, 0.1667, 0.5306], ["Ga", 0.0, 0.5, 0.4888], ["Ga", 0.1667, 0.8333, 0.4888], ["Ga", 0.0, 0.0, 0.4888], ["Ga", 0.1667, 0.3333, 0.4888], ["Ga", 0.3333, 0.6667, 0.4888], ["Ga", 0.3333, 0.1667, 0.4888], ["Ga", 0.5, 0.5, 0.4888], ["Ga", 0.6667, 0.8333, 0.4888], ["Ga", 0.5, 0.0, 0.4888], ["Ga", 0.6667, 0.3333, 0.4888], ["Ga", 0.8333, 0.6667, 0.4888], ["Ga", 0.8333, 0.1667, 0.4888], ["N", 0.1667, 0.6667, 0.4751], ["N", 0.3333, 1.0, 0.4751], ["N", 0.1667, 0.1667, 0.4751], ["N", 0.3333, 0.5, 0.4751], ["N", 0.5, 0.8333, 0.4751], ["N", 0.5, 0.3333, 0.4751], ["N", 0.6667, 0.6667, 0.4751], ["N", 0.8333, 1.0, 0.4751], ["N", 0.6667, 0.1667, 0.4751], ["N", 0.8333, 0.5, 0.4751], ["N", 0.0, 0.8333, 0.4751], ["N", 1.0, 0.3333, 0.4751], ["Ga", 0.1667, 0.6667, 0.4333], ["Ga", 0.3333, 1.0, 0.4333], ["Ga", 0.1667, 0.1667, 0.4333], ["Ga", 0.3333, 0.5, 0.4333], ["Ga", 0.5, 0.8333, 0.4333], ["Ga", 0.5, 0.3333, 0.4333], ["Ga", 0.6667, 0.6667, 0.4333], ["Ga", 0.8333, 1.0, 0.4333], ["Ga", 0.6667, 0.1667, 0.4333], ["Ga", 0.8333, 0.5, 0.4333], ["Ga", 0.0, 0.8333, 0.4333], ["Ga", 1.0, 0.3333, 0.4333], ["N", 0.0, 0.5, 0.4196], ["N", 0.1667, 0.8333, 0.4196], ["N", 0.0, 0.0, 0.4196], ["N", 0.1667, 0.3333, 0.4196], ["N", 0.3333, 0.6667, 0.4196], ["N", 0.3333, 0.1667, 0.4196], ["N", 0.5, 0.5, 0.4196], ["N", 0.6667, 0.8333, 0.4196], ["N", 0.5, 0.0, 0.4196], ["N", 0.6667, 0.3333, 0.4196], ["N", 0.8333, 0.6667, 0.4196], ["N", 0.8333, 0.1667, 0.4196], ["Ga", 0.0, 0.5, 0.3777], ["Ga", 0.1667, 0.8333, 0.3777], ["Ga", 0.0, 0.0, 0.3777], ["Ga", 0.1667, 0.3333, 0.3777], ["Ga", 0.3333, 0.6667, 0.3777], ["Ga", 0.3333, 0.1667, 0.3777], ["Ga", 0.5, 0.5, 0.3777], ["Ga", 0.6667, 0.8333, 0.3777], ["Ga", 0.5, 0.0, 0.3777], ["Ga", 0.6667, 0.3333, 0.3777], ["Ga", 0.8333, 0.6667, 0.3777], ["Ga", 0.8333, 0.1667, 0.3777], ["N", 0.1667, 0.6667, 0.3641], ["N", 0.3333, 1.0, 0.3641], ["N", 0.1667, 0.1667, 0.3641], ["N", 0.3333, 0.5, 0.3641], ["N", 0.5, 0.8333, 0.3641], ["N", 0.5, 0.3333, 0.3641], ["N", 0.6667, 0.6667, 0.3641], ["N", 0.8333, 1.0, 0.3641], ["N", 0.6667, 0.1667, 0.3641], ["N", 0.8333, 0.5, 0.3641], ["N", 0.0, 0.8333, 0.3641], ["N", 1.0, 0.3333, 0.3641], ["H", 0.3333, 1.0, 0.3423], ["H", 0.1667, 0.1667, 0.3423], ["H", 0.3333, 0.5, 0.3423], ["H", 0.5, 0.8333, 0.3423], ["H", 0.6667, 0.6667, 0.3423], ["H", 0.6667, 0.1667, 0.3423], ["H", 0.8333, 0.5, 0.3423], ["H", 0.0, 0.8333, 0.3423], ["H", 1.0, 0.3333, 0.3423], ["Ga", 0.9989, 0.4991, 0.0037], ["Ga", 0.1682, 0.8318, 0.9975], ["Ga", 0.9938, 0.9934, 0.9989], ["Ga", 0.1671, 0.332, 0.0033], ["Ga", 0.3279, 0.6627, 0.0006], ["Ga", 0.3379, 0.1602, 0.0002], ["Ga", 0.4953, 0.4967, 0.9995], ["Ga", 0.6578, 0.8241, 0.0017], ["Ga", 0.5035, 0.9974, 0.0014], ["Ga", 0.6684, 0.334, 0.9998], ["Ga", 0.8351, 0.6679, 0.9989], ["Ga", 0.8347, 0.1707, 0.0018], ["N", 0.1655, 0.6665, 0.0142], ["N", 0.3346, 0.9942, 0.0142], ["N", 0.1664, 0.1599, 0.012], ["N", 0.3327, 0.4987, 0.0151], ["N", 0.4958, 0.8293, 0.0148], ["N", 0.4994, 0.3332, 0.0132], ["N", 0.6657, 0.6618, 0.0134], ["N", 0.8276, 0.9972, 0.0128], ["N", 0.6687, 0.1686, 0.0149], ["N", 0.8312, 0.501, 0.0137], ["N", 0.0012, 0.833, 0.0133], ["N", 0.9996, 0.3317, 0.0162], ["Ga", 0.1675, 0.6681, 0.0556], ["Ga", 0.3329, 0.9983, 0.0554], ["Ga", 0.1666, 0.1647, 0.055], ["Ga", 0.334, 0.5007, 0.056], ["Ga", 0.4991, 0.8331, 0.056], ["Ga", 0.5, 0.3337, 0.0551], ["Ga", 0.6667, 0.6654, 0.0552], ["Ga", 0.8327, 0.9997, 0.0552], ["Ga", 0.6669, 0.1672, 0.056], ["Ga", 0.8322, 0.5004, 0.0555], ["Ga", 0.0007, 0.8331, 0.0548], ["Ga", 0.9997, 0.3331, 0.0569], ["N", 0.0, 0.5, 0.0692], ["N", 0.1667, 0.8333, 0.0692], ["N", 0.0, 0.0, 0.0692], ["N", 0.1667, 0.3333, 0.0692], ["N", 0.3333, 0.6667, 0.0692], ["N", 0.3333, 0.1667, 0.0692], ["N", 0.5, 0.5, 0.0692], ["N", 0.6667, 0.8333, 0.0692], ["N", 0.5, 0.0, 0.0692], ["N", 0.6667, 0.3333, 0.0692], ["N", 0.8333, 0.6667, 0.0692], ["N", 0.8333, 0.1667, 0.0692], ["Ga", 0.0, 0.5, 0.1111], ["Ga", 0.1667, 0.8333, 0.1111], ["Ga", 0.0, 0.0, 0.1111], ["Ga", 0.1667, 0.3333, 0.1111], ["Ga", 0.3333, 0.6667, 0.1111], ["Ga", 0.3333, 0.1667, 0.1111], ["Ga", 0.5, 0.5, 0.1111], ["Ga", 0.6667, 0.8333, 0.1111], ["Ga", 0.5, 0.0, 0.1111], ["Ga", 0.6667, 0.3333, 0.1111], ["Ga", 0.8333, 0.6667, 0.1111], ["Ga", 0.8333, 0.1667, 0.1111], ["N", 0.1667, 0.6667, 0.1247], ["N", 0.3333, 1.0, 0.1247], ["N", 0.1667, 0.1667, 0.1247], ["N", 0.3333, 0.5, 0.1247], ["N", 0.5, 0.8333, 0.1247], ["N", 0.5, 0.3333, 0.1247], ["N", 0.6667, 0.6667, 0.1247], ["N", 0.8333, 1.0, 0.1247], ["N", 0.6667, 0.1667, 0.1247], ["N", 0.8333, 0.5, 0.1247], ["N", 0.0, 0.8333, 0.1247], ["N", 1.0, 0.3333, 0.1247], ["Ga", 0.1667, 0.6667, 0.1666], ["Ga", 0.3333, 1.0, 0.1666], ["Ga", 0.1667, 0.1667, 0.1666], ["Ga", 0.3333, 0.5, 0.1666], ["Ga", 0.5, 0.8333, 0.1666], ["Ga", 0.5, 0.3333, 0.1666], ["Ga", 0.6667, 0.6667, 0.1666], ["Ga", 0.8333, 1.0, 0.1666], ["Ga", 0.6667, 0.1667, 0.1666], ["Ga", 0.8333, 0.5, 0.1666], ["Ga", 0.0, 0.8333, 0.1666], ["Ga", 1.0, 0.3333, 0.1666], ["N", 0.0, 0.5, 0.1803], ["N", 0.1667, 0.8333, 0.1803], ["N", 0.0, 0.0, 0.1803], ["N", 0.1667, 0.3333, 0.1803], ["N", 0.3333, 0.6667, 0.1803], ["N", 0.3333, 0.1667, 0.1803], ["N", 0.5, 0.5, 0.1803], ["N", 0.6667, 0.8333, 0.1803], ["N", 0.5, 0.0, 0.1803], ["N", 0.6667, 0.3333, 0.1803], ["N", 0.8333, 0.6667, 0.1803], ["N", 0.8333, 0.1667, 0.1803], ["Ga", 0.0, 0.5, 0.2221], ["Ga", 0.1667, 0.8333, 0.2221], ["Ga", 0.0, 0.0, 0.2221], ["Ga", 0.1667, 0.3333, 0.2221], ["Ga", 0.3333, 0.6667, 0.2221], ["Ga", 0.3333, 0.1667, 0.2221], ["Ga", 0.5, 0.5, 0.2221], ["Ga", 0.6667, 0.8333, 0.2221], ["Ga", 0.5, 0.0, 0.2221], ["Ga", 0.6667, 0.3333, 0.2221], ["Ga", 0.8333, 0.6667, 0.2221], ["Ga", 0.8333, 0.1667, 0.2221], ["N", 0.1667, 0.6667, 0.2358], ["N", 0.3333, 1.0, 0.2358], ["N", 0.1667, 0.1667, 0.2358], ["N", 0.3333, 0.5, 0.2358], ["N", 0.5, 0.8333, 0.2358], ["N", 0.5, 0.3333, 0.2358], ["N", 0.6667, 0.6667, 0.2358], ["N", 0.8333, 1.0, 0.2358], ["N", 0.6667, 0.1667, 0.2358], ["N", 0.8333, 0.5, 0.2358], ["N", 0.0, 0.8333, 0.2358], ["N", 1.0, 0.3333, 0.2358], ["H", 0.3333, 1.0, 0.2576], ["H", 0.1667, 0.1667, 0.2576], ["H", 0.3333, 0.5, 0.2576], ["H", 0.5, 0.8333, 0.2576], ["H", 0.6667, 0.6667, 0.2576], ["H", 0.6667, 0.1667, 0.2576], ["H", 0.8333, 0.5, 0.2576], ["H", 0.0, 0.8333, 0.2576], ["H", 1.0, 0.3333, 0.2576], ["Si", 0.2305, 0.7154, 0.7304], ["O", 0.7734, 0.8189, 0.811], ["Sm", 0.6757, 0.2018, 0.8039], ["Sm", 0.3527, 0.2511, 0.707], ["O", 0.2686, 0.0713, 0.7445], ["O", 0.9667, 0.3533, 0.692], ["Si", 0.3521, 0.5138, 0.6492], ["Si", 0.5972, 0.4693, 0.8345], ["Si", 0.3438, 0.304, 0.8611], ["O", 0.1202, 0.9654, 0.8127], ["O", 0.4554, 0.2986, 0.8823], ["O", 0.6121, 0.7912, 0.9623], ["O", 0.6649, 0.8271, 0.6412], ["O", 0.5498, 0.3928, 0.6817], ["O", 0.0931, 0.714, 0.741], ["O", 0.7829, 0.8234, 0.9175], ["Sm", 0.6608, 0.304, 0.8847], ["O", 0.7169, 0.084, 0.8977], ["O", 0.452, 0.9405, 0.6394], ["O", 0.5052, 0.1358, 0.9169], ["O", 0.3139, 0.1586, 0.6384], ["O", 0.3307, 0.8349, 0.708], ["O", 0.4109, 0.562, 0.6809], ["O", 0.8484, 0.6815, 0.9595], ["O", 0.213, 0.1531, 0.8533], ["O", 0.1645, 0.3086, 0.7065], ["Sm", 0.4454, 0.6351, 0.729], ["O", 0.4259, 0.4338, 0.7349], ["Si", 0.0109, 0.3477, 0.9513], ["O", 0.4386, 0.9979, 0.7752], ["O", 0.0332, 0.0283, 0.6378], ["Sm", 0.6603, 0.6588, 0.6696], ["O", 0.1669, 0.826, 0.959], ["Sm", 0.2682, 0.3652, 0.9225], ["O", 0.8015, 0.4664, 0.7543], ["Sm", 0.0359, 0.6264, 0.9264], ["Si", 0.4725, 0.6532, 0.9487], ["O", 0.4871, 0.5178, 0.6342], ["Si", 0.629, 0.6978, 0.7971], ["O", 0.9454, 0.0058, 0.8454], ["Sm", 0.0616, 0.8843, 0.7221], ["O", 0.2973, 0.4107, 0.8747], ["O", 0.2818, 0.9033, 0.8437], ["Si", 0.6536, 0.3441, 0.6684], ["O", 0.1427, 0.3389, 0.9649], ["Si", 0.8036, 0.9113, 0.7134], ["O", 0.2107, 0.7823, 0.8964], ["O", 0.2853, 0.6768, 0.8491], ["O", 0.8553, 0.8135, 0.697], ["Si", 0.1717, 0.0246, 0.6498], ["O", 0.4674, 0.5087, 0.9604], ["O", 0.3079, 0.6917, 0.7581], ["Si", 0.4199, 0.1217, 0.7606], ["Si", 0.5322, 0.1589, 0.9504], ["Si", 0.7952, 0.9512, 0.8301], ["O", 0.9033, 0.3361, 0.8006], ["Si", 0.0931, 0.4022, 0.7144], ["O", 0.6408, 0.203, 0.6819], ["Sm", 0.7444, 0.9932, 0.9367], ["O", 0.0551, 0.3913, 0.919], ["O", 0.6762, 0.3825, 0.8377], ["O", 0.7333, 0.1491, 0.758], ["O", 0.0945, 0.1864, 0.8044], ["O", 0.6136, 0.683, 0.7631], ["Si", 0.2989, 0.8044, 0.8681], ["Sm", 0.6411, 0.9997, 0.6675], ["Sm", 0.0103, 0.1969, 0.6674], ["O", 0.8385, 0.5268, 0.8988], ["O", 0.185, 0.1503, 0.9203], ["Sm", 0.3707, 0.8064, 0.8009], ["O", 0.823, 0.1478, 0.6397], ["Sm", 0.5932, 0.4422, 0.7612], ["O", 0.3217, 0.6345, 0.6363], ["O", 0.6795, 0.9002, 0.8565], ["O", 0.4605, 0.6391, 0.9146], ["Sm", 0.9341, 0.1671, 0.7732], ["O", 0.2015, 0.5736, 0.711], ["O", 0.6156, 0.1142, 0.8504], ["O", 0.0019, 0.7455, 0.8477], ["O", 0.9926, 0.4748, 0.9648], ["O", 0.8361, 0.0539, 0.6963], ["O", 0.4278, 0.3843, 0.8318], ["O", 0.0284, 0.3806, 0.7464], ["O", 0.3821, 0.1386, 0.9628], ["Sm", 0.4561, 0.6397, 0.8657], ["O", 0.6443, 0.5579, 0.8045], ["Sm", 0.7685, 0.2908, 0.7243], ["O", 0.5539, 0.0292, 0.9626], ["Si", 0.1262, 0.8351, 0.8265], ["O", 0.1683, 0.0392, 0.6842], ["O", 0.7693, 0.0502, 0.8096], ["Sm", 0.252, 0.7638, 0.6631], ["O", 0.524, 0.2259, 0.7341], ["O", 0.0075, 0.8235, 0.9172], ["O", 0.8413, 0.6617, 0.6404], ["O", 0.1667, 0.8833, 0.6371], ["O", 0.4644, 0.8775, 0.879], ["Si", 0.0978, 0.0863, 0.8279], ["Si", 0.9295, 0.6077, 0.6608], ["O", 0.8988, 0.9604, 0.7421], ["Sm", 0.9955, 0.5303, 0.7784], ["O", 0.6344, 0.5881, 0.859], ["Si", 0.8943, 0.8209, 0.9401], ["O", 0.6331, 0.8149, 0.7064], ["O", 0.9369, 0.9574, 0.9605], ["O", 0.0221, 0.5666, 0.6395], ["O", 0.2087, 0.3668, 0.6403], ["O", 0.654, 0.3401, 0.6347], ["O", 0.4859, 0.2408, 0.7861], ["O", 0.5, 0.6986, 0.8131], ["O", 0.1409, 0.7399, 0.8019], ["O", 0.0414, 0.7201, 0.6827], ["Si", 0.6225, 0.0017, 0.8706], ["O", 0.8065, 0.4798, 0.6791], ["Sm", 0.2474, 0.9981, 0.9225], ["Sm", 0.8478, 0.7157, 0.8791], ["O", 0.6579, 0.3086, 0.9608], ["O", 0.8715, 0.1993, 0.9613], ["O", 0.3373, 0.6565, 0.9616]]}, "definitions": "The barrier for holes is the channel's valence edge less the insulator's, and that for electrons is the insulator's conduction edge less the channel's. By our own rule, the glass's valence edge passes over one filled level for every 20 anions, which in oxides usually puts it 0.2 to 0.7 eV under the highest, and with nitrogen can put it further. Its conduction edge passes over up to as many empty levels that are spread over fewer than ten atoms.", "run_times": ["r²SCAN and HSE06 on the channel's crystal in our DFT code (4 atoms): 11 s on 16 vCPUs (Intel Xeon).", "melt, quench and vibrations of the glass with PET-MAD, 6 runs (110 atoms): 1,749 to 2,078 s each on 4 vCPUs (AMD EPYC).", "r²SCAN relaxation of the glass in our DFT code, 6 runs (110 atoms): 252 to 716 s each on 16 vCPUs (Intel Xeon).", "levels of the glass in our DFT code, once with HSE06 and twice with dielectric-dependent PBE0, 6 runs (110 atoms): 326 to 575 s each on 16 vCPUs (Intel Xeon).", "melt and quench of the insulator on the channel with PET-MAD, 10 runs (287 atoms): 1,503 to 2,145 s each on 16 vCPUs (AMD EPYC).", "r²SCAN relaxation of the stack in our DFT code, 10 runs (377 atoms): 416 to 1,631 s each on 16 vCPUs (Intel Xeon)."]}